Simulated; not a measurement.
{"formula": "TiNb5C4", "space_group": "C2/m", "property": "Bader charges", "method": {"name": "r²SCAN, with Bader's analysis of the density", "program": "our DFT code", "known_error": "In our tests on over 100 crystals, our DFT code's and VASP's mean charges of an element differed by 0.01 e in the median, and by about 0.3 e at most, in perchlorates, where our DFT code's match a calculation with all the electrons."}, "notes": ["Sites are numbered by element in the order of the structure's list, and are given only where an element's atoms differ by 0.05 e or more.", "A Bader charge is not an oxidation state: in a salt it's usually smaller, and in an alloy it also counts how the atoms share the space.", "Our own script averages the atoms' charges, and gives any maximum of the density on a bond between two like atoms of a non-metal or metalloid to those atoms.", "Electrons between the atoms, as in an electride, count as an atom's unless the density has a maximum there."], "values": {"mean_charges_e": {"Ti": 1.75, "Nb": 1.16, "C": -1.89}, "charges_of_unlike_sites_e": {"Nb1": 1.15, "Nb2": 1.05, "Nb3": 1.28}, "mean_basin_volumes_Å3": {"Ti": 7.9, "Nb": 14.8, "C": 11.7}}, "structure": {"cell": {"a": 13.643, "b": 3.117, "c": 6.23, "beta": 103.93}, "sites": [["Ti", "2a", 0, 0, 0], ["Nb", "2c", 0, 0, 0.5], ["Nb", "4i", 0.3346, 0, 0.6752], ["Nb", "4i", 0.3356, 0, 0.1557], ["C", "4i", 0.1654, 0, 0.0855], ["C", "4i", 0.497, 0, 0.7507]], "relaxed_in": "r²SCAN", "starting_structure": "a calculated one from the Alexandria database"}, "ground_state": {"method": "r²SCAN", "program": "our DFT code", "energy_above_hull_meV_per_atom": 46, "magnetic_order": "none"}, "run_times": {"this_property": ["Our DFT code, r²SCAN single point with Bader charges (10 atoms, 756 k-points): 12 s on 16 vCPUs (AMD EPYC)."]}}